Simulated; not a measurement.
{"material": "amorphous In₃₁Si₂₇Zn₂₃Sn₁₉ oxide", "family": "amorphous oxide semiconductors", "design": {"base": "In", "second": "Zn", "second_percent": 23, "third": "Sn", "third_percent": 19, "fourth": "Si", "fourth_percent": 27}, "nominal_atomic_percent": {"In": 11.85, "O": 61.76, "Si": 10.33, "Sn": 7.27, "Zn": 8.8}, "method": "The learned potential PET-MAD-S 1.6 cooled 6 melts of about 102 atoms (starting temperature 3800 to 4000 K) at 83 to 87 K/ps, with its pressure corrected to DFT's, to 45% of their starting temperature, and then to 300 K in a few ps. r²SCAN+rVV10 then relaxed each glass's atoms and volume at 0 K. Springs kept the hot anions from pairing. So fast a quench leaves more disorder than a real glass has, and the composition may really crystallise or unmix. VASP then calculated the cells in r²SCAN+rVV10 at one k-point, without spin. A cell counts as relaxed if no force is over 0.15 eV/Å. A learned potential proposes how the ions follow a strain or a field, and directions in which it slides are pinned. That can leave one cell's modulus a fifth too high. The moduli are Voigt's averages, an upper bound. Neighbours are counted within 1.32 times the cation's usual distance to its three nearest anions, and their means are over the cations. The mean bond length averages each kind of bond's median. The formation energy is from the elements' crystals and molecules, whose runs had their own cutoff and k-meshes, with no correction. The electrons' responses are plain r²SCAN's. ε∞ is from our DFT code, by perturbation theory on a 3×3×3 mesh, with the cells as VASP had relaxed them. The ions' part of κ is VASP's, with Born charges from a finite field at one k-point. The spectrum is VASP's, of independent electrons on a 3×3×3 mesh, with the empty bands raised by HSE06's shift. Tauc's line is fitted where α is 30,000 to 200,000 per cm, and no gap is given where it ends well below the cells' lowest transitions. The index is at 633 nm, from our DFT code's ε∞, with that spectrum's dispersion.", "check_against_measurements": {"summary": "Against measurements on dense films and bulk glasses of oxides and oxynitrides, this method's mean error, and its root-mean-square error in a change, were: density 1% low and 5% (45 cases); Young's modulus 18% low and 21% (29 cases); index 1% high and 3% (34 cases); dielectric constant κ 3% low and 37% (76 cases); Tauc gap 13% low and 23% (31 cases, and 1 with no value). Over amorphous materials of all sorts, they were 1% high and 2% for 50 bond lengths, and 1% high and 13% for 53 coordination numbers. No formation energy or thermal conductivity was compared. Those cases had ε∞ from VASP's finite field at one k-point, so the index and κ with our DFT code's ε∞ haven't been compared with measurements.", "properties": {"density": {"bar": "met", "least_change_taken_as_resolved": "12%"}, "Young's modulus": {"bar": "missed, with an error in a change of 21% (23% among films), against a bar of 11% and 64% for predicting no change", "least_change_taken_as_resolved": "26%"}, "refractive index": {"bar": "missed, with an error in a change of 4.1% among films, against a bar of 3.5% and 19% for predicting no change", "least_change_taken_as_resolved": "7%"}, "dielectric constant κ": {"bar": "missed, with an error in a change of 37% (45% among films), against a bar of 15% and 90% for predicting no change", "least_change_taken_as_resolved": "57%"}, "mean bond length": {"bar": "missed, with an error in a change of 2.7% among films, against a bar of 2% and 22% for predicting no change", "least_change_taken_as_resolved": "4%"}, "mean coordination number": {"bar": "missed, with an error in a change of 13% (15% among films), against a bar of 10% and 69% for predicting no change", "least_change_taken_as_resolved": "17%"}}}, "density_g_per_cm3": {"mean": 5.245, "standard_error": 0.069, "cells": 6}, "youngs_modulus_gpa": {"mean": 92.12, "standard_error": 5.927, "cells": 6}, "refractive_index": {"mean": 1.919, "standard_error": 0.007, "cells": 4}, "static_dielectric_constant": {"mean": 11.101, "standard_error": 0.393, "cells": 4}, "tauc_gap_ev": {"mean": 2.868, "standard_error": 0.036, "cells": 4}, "mean_coordination": {"mean": 4.867, "standard_error": 0.055, "cells": 6}, "mean_bond_length_angstrom": {"mean": 1.982, "standard_error": 0.006, "cells": 6}, "formation_energy_ev_per_atom": {"mean": -2.085, "standard_error": 0.009, "cells": 6}, "reuss_lower_bound_on_youngs_modulus_gpa": 81.859, "neighbours": {"In": {"O": {"number": 5.556, "median_distance_angstrom": 2.158}}, "O": {"In": {"number": 1.064, "median_distance_angstrom": 2.158}, "Si": {"number": 0.673, "median_distance_angstrom": 1.63}, "Sn": {"number": 0.657, "median_distance_angstrom": 2.046}, "Zn": {"number": 0.622, "median_distance_angstrom": 1.994}}, "Si": {"O": {"number": 4.016, "median_distance_angstrom": 1.63}}, "Sn": {"O": {"number": 5.614, "median_distance_angstrom": 2.046}}, "Zn": {"O": {"number": 4.333, "median_distance_angstrom": 1.994}}}, "spectrum": {"note": "Near and below the gap it includes the defect states that so fast a quench leaves.", "photon_energy_ev": [1.9, 2.4, 2.9, 3.4, 3.9, 4.4, 4.9, 5.4, 5.9], "epsilon_2": [0.0, 0.0, 0.014, 0.099, 0.308, 0.64, 0.869, 1.111, 1.299]}, "notes_on_the_results": {"remarks": ["HSE06's highest filled and lowest empty levels at Γ, which may be a defect's, lie 2.77, 2.95, 2.76, 2.79 eV apart in the cells. It puts the six levels on each side of the gap 1.19 eV further apart, on average, than r²SCAN does.", "Tauc's line is fitted to the cells' mean r²SCAN spectrum of independent electrons, raised by that much, where α is 30,000 to 200,000 cm⁻¹. α first reaches 10,000 cm⁻¹ at 3.45 eV and 100,000 cm⁻¹ at 4.90 eV.", "The cells' own indices are 1.901, 1.932, 1.931, 1.913, and those cells' mean density is 5.250 g/cm³."]}, "run_times": ["r²SCAN response to a field in our DFT code, 4 runs (99 to 102 atoms): 27 to 30 s each on one H100."]}